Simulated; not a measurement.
{"formula": "La4CSe2S", "space_group": "P2/m", "property": "orbital make-up of the electronic states", "method": {"name": "r²SCAN+rVV10, with Löwdin's projections of the states", "program": "our DFT code", "known_error": "In our tests on 61 crystals, our DFT code and VASP agreed within 0.05 eV on a centre and 1 point on a share nine times in ten, but another choice of orbitals often changes a share by 10 to 60% of itself, and typically moves a centre by 0.1 eV, or by 0.3 for an early metal's d and 0.7 for a metal's p."}, "notes": ["Our DFT code projects the states on free atoms' orbitals, made orthogonal by Löwdin's method, and our own script averages over energy, so counts and shares are approximate.", "A shell's centre is the mean energy of the middle 80% of its filled states, over all its element's atoms, and its marks are the means around their 10% and 90% points. Its count includes its share of the bonds, so a formally empty shell has one too.", "Energies are from the Fermi level, and states are counted down to −12 eV, or −17 for La 5d, C 2p, Se 4p and S 3p. A shell may have gaps between its marks, so its centre is a mean and needn't be a level. Weight in a distant band can pull a mark far out, and the centre too.", "Densities of states are of both spins, and are converged to about 5%, except beside narrow peaks and in dips. Those at the Fermi level are averaged over about 0.1 eV, so beside a steep edge they take in its tail.", "The rest of the states lies in shells that aren't named, such as most elements' outer s, or in no orbital, as between the atoms. Most metals' empty p shells aren't projected on, so their neighbours' counts and shares take in part of that weight.", "The d shell of La is wide enough to take in part of the neighbours' states, so its weight in the filled states and at the Fermi level can be too high.", "The f shell of La is empty in the free atom, so its count is mixed in from other states, and its weight in the filled states and at the Fermi level depends much on the projection.", "These states are calculated without spin–orbit coupling, which would split Se 4p."], "structure": {"cell": {"a": 7.192, "b": 4.112, "c": 7.34, "beta": 108.7}, "sites": [["La", "2m", 0.2385, 0, 0.7765], ["La", "2n", 0.2208, 0.5, 0.2148], ["C", "1a", 0, 0, 0], ["Se", "1f", 0, 0.5, 0.5], ["Se", "1g", 0.5, 0, 0.5], ["S", "1e", 0.5, 0.5, 0]], "relaxed_in": "r²SCAN+rVV10", "starting_structure": "a calculated one from the Alexandria database"}, "values": {"filled_shells": {"La 5d": {"electrons_per_atom": 2.0, "centre_eV": null, "lower_mark_eV": null, "upper_mark_eV": -0.4}, "La 4f": {"electrons_per_atom": 0.2, "centre_eV": -2.32, "lower_mark_eV": -4.7, "upper_mark_eV": -0.2}, "C 2p": {"electrons_per_atom": 3.2, "centre_eV": -1.47, "lower_mark_eV": -1.9, "upper_mark_eV": -1.2}, "Se 4p": {"electrons_per_atom": 4.5, "centre_eV": -3.84, "lower_mark_eV": -4.9, "upper_mark_eV": -3.0}, "S 3p": {"electrons_per_atom": 4.5, "centre_eV": -4.52, "lower_mark_eV": -5.2, "upper_mark_eV": -3.6}}, "states_at_the_fermi_level_per_eV_per_atom": 0.34, "mean_states_per_eV_per_atom_in_ranges_from_the_fermi_level": {"−1.5 to 0 eV": 0.44, "−0.3 to 0 eV": 0.38, "0 to 0.3 eV": 0.31, "0 to 1.5 eV": 0.56}, "shares_at_the_fermi_level_percent": {"La 5d": 76, "La 4f": 11, "Se 4p": 5, "C 2p": 4, "S 3p": 1, "the rest": 4}, "states_at_the_fermi_level_per_eV_per_atom_of_its_element": {"La 5d": 0.51, "La 4f": 0.075, "C 2p": 0.095, "Se 4p": 0.062, "S 3p": 0.033}}, "ground_state": {"method": "r²SCAN+rVV10", "program": "our DFT code", "energy_above_hull_meV_per_atom": 8, "magnetic_order": "none"}, "notes_on_the_results": {"notes": ["Part of La 5d lies far down, among the s bands, which pull its lower mark down to −9.1 eV, and can pull its centre too, which comes out at −3.00 eV, so neither is given as a value.", "Within 1.5 eV of the Fermi level the density of states, per eV and atom and averaged over about 0.1 eV, is highest (1.88) at the lower end of that range. Within 1.5 eV of the Fermi level it is lowest (0.095) at −0.95 eV."]}, "run_times": {"this_property": ["Our DFT code, r²SCAN+rVV10 single point with density of states (8 atoms, 225 k-points, 1,600-point k-mesh for the density of states): 39 s on 16 vCPUs (AMD EPYC)."]}}